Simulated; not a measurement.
{"formula": "RbLiHg2Cl6", "space_group": "R-3", "property": "electric field gradients and quadrupole couplings", "method": {"name": "r²SCAN+rVV10", "program": "dft", "known_error": "These runs use's own PAW data, which differ from the ground state's."}, "notes": ["The gradients are for atoms at rest. Vzz is the tensor's principal value of largest size. A coupling is the size of eQVzz/h, for the isotope's tabulated quadrupole moment Q (Stone, IAEA, INDC(NDS)-0833, 2021).", "Spin–orbit coupling is left out, which can move the gradients at and beside Hg. In our tests it moved some heavy elements' by next to nothing, and Bi's in Bi₂Se₃ by over half.", "We haven't compared a gradient at Hg with measurement, so the known error doesn't cover it.", "The remaining notes are on the crystal's structure and ground state.", "The gap of a halide in r²SCAN+rVV10 is typically 25 to 35% too narrow, by our tests."], "structure": {"cell": {"a": 6.6, "c": 23.373}, "sites": [["Rb", "3a", 0, 0, 0], ["Li", "3b", 0, 0, 0.5], ["Hg", "6c", 0, 0, 0.1728], ["Cl", "18f", 0.0078, 0.3251, 0.5629]], "relaxed_in": "r²SCAN+rVV10", "starting_structure": "a calculated one from the Alexandria database"}, "values": {"sites": {"Rb": {"Vzz_1e21_V_per_m2": -3.49, "asymmetry": 0.0, "isotope": "87Rb", "quadrupole_coupling_size_MHz": 11.3, "highest_NQR_line_MHz": 5.63}, "Li": {"Vzz_1e21_V_per_m2": -0.01, "asymmetry": 0.0, "isotope": "7Li", "quadrupole_coupling_size_MHz": 0.0097, "highest_NQR_line_MHz": 0.0049}, "Hg": {"Vzz_1e21_V_per_m2": 3.87, "asymmetry": 0.0, "Vzz_axis": "along c", "isotope": "201Hg", "quadrupole_coupling_size_MHz": 36.2, "highest_NQR_line_MHz": 18.1}, "Cl": {"Vzz_1e21_V_per_m2": -6.98, "asymmetry": 0.5, "isotope": "35Cl", "quadrupole_coupling_size_MHz": 13.8, "highest_NQR_line_MHz": 7.17}}}, "ground_state": {"method": "r²SCAN+rVV10", "program": "dft", "energy_above_hull_meV_per_atom": 47, "magnetic_order": "none"}, "notes_on_the_results": {"notes": ["The remaining notes are on the crystal's structure and ground state.", "The crystal's relaxation began in space group P-1 with 10 atoms in the primitive cell, and ended within 0.03 Å of the higher symmetry of space group R-3."]}, "run_times": {"this_property": ["r²SCAN+rVV10 single point with electric field gradients (10 atoms, 144 k-points): 52 s on 4 vCPUs (Intel Xeon)."]}}